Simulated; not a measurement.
{"molecule": "Co(OAc)3", "what": "How tris(acetato)cobalt ionises, takes up an electron and breaks into ions, in the gas", "formula": "C6H9CoO6", "ligands": {"OAc": "acetato"}, "about": "Each species is calculated as one molecule in vacuum, in its lowest form found. Molecules are chosen to fill series, and some have never been made.", "series": ["The ions of M(OAc)3, in the gas", "The ions of CoX3, in the gas", "The ions of Co(OAc)ₙ, in the gas", "Ions by the loss of OAc from M(OAc)3, in the gas", "Ions by the loss of X from CoX3, in the gas", "Ions by the loss of OAc from Co(OAc)ₙ, in the gas"], "method": {"program": "PySCF 2.15.1, with density fitting. Our own code converges most of its orbitals, by direct minimisation, moves the atoms, and does some of its sums in a faster order.", "structures": "Relaxed in ωB97X-D3(BJ) and def2-TZVP (def2-SVP on C and H past 12 atoms), with core potentials beyond Kr, and with diffuse s and p functions for an anion. Differences of its forces gave the harmonic vibrations. Hirshfeld's charges and spins rest on spherical, spin-restricted Hartree–Fock atoms in their ground configurations, with fractional fillings.", "search": "A neutral's shapes, conformers and spins were searched with the learned potential OrbMol-v2, and then with DFT. Each ion was relaxed in its likely spins, first in def2-SVP, from the neutral's structure, from forms that the potential proposed and, with up to 8 atoms, from stretched and bent ones. It's the lowest form that any start reached, even if its bonds changed. Other isomers weren't searched for, and may lie lower.", "energies": "Differences of single points on those structures, with all electrons and scalar relativity (X2C), in x2c-TZVPPall with diffuse s, p and d functions (on H, x2c-TZVPall with a diffuse s). Each electronic state is the lowest found in ωB97X-D3(BJ), and the other methods start from it. Open shells are unrestricted, and so is a singlet where that was found to lower it. The main method is ωB97M-V, whose VV10 term is added after convergence, and B2GP-PLYP is a double hybrid. Each species has the spin that is lowest in ωB97M-V, unless all three other functionals put another lower. PBE0, and r²SCAN more so, tend to spread a hole or an extra electron too widely, which makes such ions too stable. An anion counts only if it holds its electron, in ωB97M-V and at its own structure, since the energy of one that doesn't depends on the basis.", "shared_terms": "Every method's value includes the same spin–orbit shift, from two-component X2C with Boettger's screening, in a split-valence basis, with 30% exact and 70% non-collinear Slater exchange, whose spin part is scaled where a transition metal's spin would otherwise change. In tests that scaling itself lowered a state by up to 0.14 eV (2% of an ionisation energy), and which states had it isn't recorded. The shift can also miss much of a degenerate level's lowering, which matters most in small radicals of heavy metals. Adiabatic values and thresholds are for 0 K, with the same unscaled zero-point energies. Vertical ones have none. An affinity is positive where the anion lies below the neutral.", "neutrals_whose_search_was_refined_in_PBE0-D3(BJ)_in_dft": ["Co(OAc)3", "Co(OAc)2", "OAc"]}, "checks_against_measurements": ["On 24 measured vertical ionisation energies of transition metals' compounds (d⁰ and d¹⁰ halides and oxides, metallocenes and two carbonyls), ωB97M-V is off by a mean of 0.22 eV (2.3%), which passes the limit of 5% that was set beforehand, as do its trends. It had no case like this one, so this counts as unchecked.", "On 23 measured adiabatic ionisation energies of transition metals' compounds (small oxides, carbonyls, Cp compounds and three monofluorides), ωB97M-V is off by a mean of 0.22 eV (2.9%), which passes the limit of 5% that was set beforehand, as do its trends. It had no case like this one, so this counts as unchecked.", "On 36 measured adiabatic electron affinities of transition metals' compounds (mostly oxides and carbonyls, with only two halides), ωB97M-V is off by a mean of 0.20 eV (9.8%), which passes the limit of 12% that was set beforehand, as do its trends. It had no case like this one, so this counts as unchecked.", "On 14 measured vertical detachment energies (two thirds of them of metal halides' closed-shell anions), ωB97M-V is off by a mean of 0.13 eV (2.7%), but that is too few to judge. It gave no value for 1 more. Its mean signed error is -2.0%, and its largest is 0.22 eV. Its differences between related molecules are 17% off, and 5 of the 5 that are clearly not zero have the right sign. The other methods' mean errors are PBE0-D3(BJ) 11.1% on 14, r²SCAN-D4 15.0% on 14, B2GP-PLYP-D3(BJ) 5.4% on 14, CCSD(T) 1.2% on 14.", "On 16 measured thresholds of dissociative ionisation (of halomethanes, three hydrides and three carbonyls), ωB97M-V is off by a mean of 0.25 eV (2.1%), which passes the limit of 3% that was set beforehand, as do its trends. It had no case like this one, so this counts as unchecked.", "Vertical affinities and the other thresholds have no check of their own."], "check_of_the_search": "120 of these molecules, of up to 25 atoms, were drawn at random and calculated again from other starts, with twice the search. Of 63 main-group ones, 59 kept their ionisation energies and adiabatic affinity within 0.05 eV (about 0.5% of an ionisation energy), and in 1 a value changed by over 0.2 eV or only one search found the ion. Of 57 with a transition metal, 54 kept their ionisation energies and adiabatic affinity within 0.05 eV (about 0.5% of an ionisation energy), and in none a value changed by over 0.2 eV or only one search found the ion.", "check_in_a_second_code": "Psi4 1.11 repeated ωB97M-V's single points for 56 small molecules drawn at random, from its own first guess and with no search for the electronic state. Of 99 adiabatic ionisation energies and affinities, 88 agree within 0.02 eV (about 0.2% of an ionisation energy, or 1% of an affinity), and 9 differ by over 0.1 eV. In 8 of those Psi4's total energies are the higher, as they would be if it stopped in a higher state. The median difference is 0.3 meV. ", "doubts": ["Some of these results are doubtful; see the notes after them."], "ionisation": {"vertical_ionisation_energy": {"eV": {"ωB97M-V": 9.55, "PBE0-D3(BJ)": 8.93, "r²SCAN-D4": 8.4, "B2GP-PLYP-D3(BJ)": 9.2}, "agreement": "They agree on its sign, and span 1.15 eV (12% of ωB97M-V's).", "of_which_eV": {"spin–orbit": 0.0}}, "adiabatic_ionisation_energy": {"eV": {"ωB97M-V": 9.32, "PBE0-D3(BJ)": 8.75, "r²SCAN-D4": 8.25, "B2GP-PLYP-D3(BJ)": 8.83}, "agreement": "They agree on its sign, and span 1.07 eV (11% of ωB97M-V's).", "of_which_eV": {"zero-point": -0.02, "spin–orbit": 0.0}}, "the_ion's_relaxation_from_the_neutral's_structure_in_ωB97M-V_eV": -0.21, "the_orbital_that_is_emptied_in_ωB97M-V": {"percent_on": {"Co 3d": 90, "O 2p": 9}, "rms_radius_Å": 0.9, "without_that_electron_it_is_a": "doublet"}}, "attachment": {"vertical_electron_affinity": {"eV": {"ωB97M-V": 1.04, "PBE0-D3(BJ)": 1.08, "r²SCAN-D4": 0.62, "B2GP-PLYP-D3(BJ)": 1.12}, "agreement": "They agree on its sign, and span 0.50 eV (48% of ωB97M-V's).", "of_which_eV": {"spin–orbit": 0.01}}, "adiabatic_electron_affinity": {"eV": {"ωB97M-V": 3.2, "PBE0-D3(BJ)": 3.25, "r²SCAN-D4": 2.37, "B2GP-PLYP-D3(BJ)": 3.53}, "agreement": "They agree on its sign, and span 1.16 eV (36% of ωB97M-V's).", "of_which_eV": {"zero-point": 0.14, "spin–orbit": 0.0}}, "anion's_vertical_detachment_energy": {"eV": {"ωB97M-V": 4.52, "PBE0-D3(BJ)": 4.1, "r²SCAN-D4": 3.55, "B2GP-PLYP-D3(BJ)": 4.62}, "agreement": "They agree on its sign, and span 1.07 eV (24% of ωB97M-V's).", "of_which_eV": {"spin–orbit": -0.01}}, "the_ion's_relaxation_from_the_neutral's_structure_in_ωB97M-V_eV": -2.03, "the_extra_electron's_orbital_in_the_relaxed_anion_in_ωB97M-V": {"percent_on": {"Co 3d": 95}, "rms_radius_Å": 0.9, "without_that_electron_it_is_a": "quintet"}}, "breaking": {"a_threshold_is": "The least energy that an electron has to bring, for two parts at rest in their lowest forms. An ion can appear later than that, since no barrier or rate of breaking is calculated, and attachment happens only at the molecule's resonances, which aren't calculated either. A negative threshold means that the step gives out energy. To break a bond into neutrals or an ion pair, an electron usually has to excite the molecule first, which can take several eV more than the energy given. Only the breaks that are listed were calculated, and another, such as one within a ligand or the loss of H2 or HX, may need less.", "breaks": [{"parts": [{"species": "Co(OAc)2", "name": "bis(acetato)cobalt", "spins": {"Co(OAc)2": "quartet", "Co(OAc)2⁺": "triplet", "Co(OAc)2⁻": "triplet"}, "in_ωB97M-V_eV": {"adiabatic ionisation energy": 8.85, "adiabatic electron affinity, to Co(OAc)2⁻ (rearranged)": 1.04}, "notes": ["Co(OAc)2⁻ has 2 stretched or broken Co–O bonds (2.91 Å).", "In the search's def2-SVP, the lowest form with the neutral's bonds is a singlet 0.7 eV higher, which may not be a minimum."]}, {"species": "OAc", "name": "the neutral radical of the acetato ligand", "spins": {"OAc": "doublet", "OAc⁺": "singlet", "OAc⁻": "singlet"}, "in_ωB97M-V_eV": {"adiabatic ionisation energy, to OAc⁺ (rearranged)": 7.61, "adiabatic electron affinity": 3.23}, "notes": ["OAc⁺ has 1 stretched or broken C–C bond (2.47 Å) and 1 new C–O contact at a bonding distance (1.56 Å).", "In the search's def2-SVP, the lowest form with the neutral's bonds is a triplet 3.3 eV higher, which may not be a minimum."]}], "thresholds": [{"bond dissociation energy at 0 K": "Co(OAc)3 → Co(OAc)2 + OAc", "eV": {"ωB97M-V": 2.22, "PBE0-D3(BJ)": 1.89, "r²SCAN-D4": 2.67, "B2GP-PLYP-D3(BJ)": 1.84}, "agreement": "They agree on its sign, and span 0.83 eV (37% of ωB97M-V's).", "of_which_eV": {"zero-point": -0.22, "spin–orbit": 0.0}}, {"dissociative ionisation": "e⁻ + Co(OAc)3 → Co(OAc)2⁺ + OAc + 2 e⁻", "eV": {"ωB97M-V": 11.07, "PBE0-D3(BJ)": 10.44, "r²SCAN-D4": 10.62, "B2GP-PLYP-D3(BJ)": 10.7}, "agreement": "They agree on its sign, and span 0.63 eV (6% of ωB97M-V's).", "of_which_eV": {"zero-point": -0.18, "spin–orbit": 0.0}, "dissociation_energy_of_Co(OAc)3⁺_into_these_in_ωB97M-V_eV": 1.74}, {"dissociative ionisation": "e⁻ + Co(OAc)3 → Co(OAc)2 + OAc⁺ (rearranged) + 2 e⁻", "eV": {"ωB97M-V": 9.83, "PBE0-D3(BJ)": 9.77, "r²SCAN-D4": 10.68, "B2GP-PLYP-D3(BJ)": 9.46}, "agreement": "They agree on its sign, and span 1.22 eV (12% of ωB97M-V's).", "of_which_eV": {"zero-point": -0.12, "spin–orbit": 0.0}, "dissociation_energy_of_Co(OAc)3⁺_into_these_in_ωB97M-V_eV": 0.51}, {"dissociative attachment": "e⁻ + Co(OAc)3 → Co(OAc)2⁻ (rearranged) + OAc", "eV": {"ωB97M-V": 1.18, "PBE0-D3(BJ)": 0.9, "r²SCAN-D4": 1.53, "B2GP-PLYP-D3(BJ)": 0.85}, "agreement": "They agree on its sign, and span 0.68 eV (58% of ωB97M-V's).", "of_which_eV": {"zero-point": -0.26, "spin–orbit": 0.0}, "dissociation_energy_of_Co(OAc)3⁻_into_these_in_ωB97M-V_eV": 4.38}, {"dissociative attachment": "e⁻ + Co(OAc)3 → Co(OAc)2 + OAc⁻", "eV": {"ωB97M-V": -1.01, "PBE0-D3(BJ)": -1.12, "r²SCAN-D4": -0.2, "B2GP-PLYP-D3(BJ)": -1.32}, "agreement": "They agree on its sign, and span 1.12 eV (111% of ωB97M-V's).", "of_which_eV": {"zero-point": -0.19, "spin–orbit": 0.0}, "dissociation_energy_of_Co(OAc)3⁻_into_these_in_ωB97M-V_eV": 2.19}, {"ion pair": "e⁻ + Co(OAc)3 → Co(OAc)2⁺ + OAc⁻ + e⁻", "eV": {"ωB97M-V": 7.84, "PBE0-D3(BJ)": 7.42, "r²SCAN-D4": 7.76, "B2GP-PLYP-D3(BJ)": 7.54}, "agreement": "They agree on its sign, and span 0.42 eV (5% of ωB97M-V's).", "of_which_eV": {"zero-point": -0.15, "spin–orbit": 0.0}}]}], "notes": ["In ωB97M-V the lowest dissociative ionisation here is e⁻ + Co(OAc)3 → Co(OAc)2 + OAc⁺ (rearranged) + 2 e⁻, at 9.83 eV. Another is lower in r²SCAN-D4.", "Of the thresholds given, the lowest whose ion keeps its own bonds is e⁻ + Co(OAc)3 → Co(OAc)2⁺ + OAc + 2 e⁻, at 11.07 eV.", "In ωB97M-V the lowest dissociative attachment here is e⁻ + Co(OAc)3 → Co(OAc)2 + OAc⁻, at -1.01 eV. It's the lowest in the other methods too."]}, "structures": [{"species": "Co(OAc)3", "spin": "singlet", "spins_relaxed": ["singlet", "triplet", "quintet"], "in_ωB97X-D3(BJ)": {"parts": [{"part": "Co", "count": 1, "Hirshfeld_charge_e": 0.34}, {"part": "OAc", "count": 3, "distances_Å": {"Co–O": [1.917, 1.917]}, "Hirshfeld_charge_e": -0.11}], "angles_degrees": {"O–Co–O": [68, 92, 101, 165]}, "zero_point_energy_eV": 4.309, "atoms_Å": "Co 0.000 0.000 0.000; O 1.387 -1.041 -0.817; C 1.480 -0.138 -1.710; C 2.491 -0.207 -2.810; O 0.677 0.842 -1.584; H 2.686 -1.253 -3.078; H 3.428 0.240 -2.442; H 2.146 0.366 -3.680; O 1.210 0.697 1.313; C 0.740 -0.153 2.136; C 1.258 -0.281 3.533; O -0.179 -0.906 1.680; H 2.092 -1.000 3.525; H 1.635 0.688 3.886; H 0.472 -0.664 4.195; O -1.548 1.077 0.339; C -2.205 0.299 -0.425; C -3.651 0.516 -0.737; O -1.540 -0.663 -0.929; H -4.155 -0.450 -0.874; H -3.718 1.080 -1.681; H -4.129 1.100 0.060"}}, {"species": "Co(OAc)3⁺", "spin": "doublet", "⟨S²⟩_in_ωB97M-V": 0.8, "spins_relaxed": ["doublet", "quartet", "sextet"], "electronic_energies_of_other_low_spins_over_this_one_eV": {"quartet": {"ωB97M-V": 0.51, "PBE0-D3(BJ)": 0.61, "r²SCAN-D4": 1.28, "B2GP-PLYP-D3(BJ)": 0.81}}, "starts_relaxed": {"by the learned potential": 84, "by DFT": 7}, "in_ωB97X-D3(BJ)": {"parts": [{"part": "Co", "count": 1, "Hirshfeld_charge_e": 0.5, "Hirshfeld_spin": 1.09}, {"part": "OAc", "count": 3, "distances_Å": {"Co–O": [1.871, 1.872]}, "Hirshfeld_charge_e": 0.17, "Hirshfeld_spin": -0.03}], "angles_degrees": {"O–Co–O": [69, 89, 90, 101, 167]}, "zero_point_energy_eV": 4.289, "atoms_Å": "Co 0.000 0.000 0.000; O 1.379 -1.007 -0.765; C 1.476 -0.139 -1.706; C 2.467 -0.213 -2.801; O 0.628 0.814 -1.564; H 2.683 -1.263 -3.041; H 3.395 0.265 -2.445; H 2.102 0.334 -3.680; O 1.207 0.666 1.266; C 0.730 -0.150 2.134; C 1.231 -0.270 3.520; O -0.216 -0.867 1.645; H 2.046 -1.012 3.519; H 1.634 0.694 3.858; H 0.431 -0.626 4.182; O -1.516 1.035 0.365; C -2.200 0.294 -0.428; C -3.631 0.503 -0.734; O -1.483 -0.637 -0.945; H -4.116 -0.462 -0.933; H -3.694 1.120 -1.646; H -4.121 1.037 0.091"}}, {"species": "Co(OAc)3⁻", "spin": "quartet", "⟨S²⟩_in_ωB97M-V": 3.75, "spins_relaxed": ["doublet", "quartet"], "starts_relaxed": {"by the learned potential": 56, "by DFT": 4}, "in_ωB97X-D3(BJ)": {"parts": [{"part": "Co", "count": 1, "Hirshfeld_charge_e": 0.41, "Hirshfeld_spin": 2.73}, {"part": "OAc", "count": 3, "distances_Å": {"Co–O": [2.156, 2.162]}, "Hirshfeld_charge_e": -0.47, "Hirshfeld_spin": 0.09}], "angles_degrees": {"O–Co–O": [61, 92, 93, 104, 105, 160, 161]}, "zero_point_energy_eV": 4.174, "atoms_Å": "Co 0.000 0.000 0.000; O 1.581 -1.069 -1.002; C 1.623 -0.143 -1.862; C 2.658 -0.210 -2.972; O 0.844 0.850 -1.800; H 2.870 -1.256 -3.237; H 3.590 0.247 -2.603; H 2.319 0.353 -3.853; O 1.330 0.687 1.558; C 0.813 -0.170 2.330; C 1.345 -0.309 3.746; O -0.116 -0.934 1.941; H 2.175 -1.033 3.735; H 1.732 0.654 4.109; H 0.563 -0.690 4.418; O -1.817 1.131 0.319; C -2.406 0.334 -0.465; C -3.874 0.556 -0.791; O -1.795 -0.629 -1.010; H -4.379 -0.406 -0.956; H -3.937 1.139 -1.724; H -4.369 1.122 0.010"}}], "notes_on_the_results": {"doubts": ["ωB97M-V lies 0.49 eV outside the other functionals' range for the adiabatic ionisation energy (and over 0.3 eV for the vertical ionisation energy and 1 threshold), so the main value is unsure. In smaller compounds of transition metals where it did so, CCSD(T) usually lay towards the others.", "In the reference determinant of B2GP-PLYP-D3(BJ), Co(OAc)3⁺ is a mixture of spins (⟨S²⟩ is 1.25, against 0.75 for a pure doublet), which makes B2GP-PLYP-D3(BJ) less sure.", "In B2GP-PLYP-D3(BJ), Co(OAc)2⁺ slid away from the electronic state that it started in.", "In the reference determinant of B2GP-PLYP-D3(BJ), Co(OAc)2⁻ is a mixture of spins (⟨S²⟩ is 2.39, against 2.00 for a pure triplet), which makes B2GP-PLYP-D3(BJ) less sure.", "In the reference determinant of B2GP-PLYP-D3(BJ), Co(OAc)3⁺ at the neutral's structure is a mixture of spins (⟨S²⟩ is 1.54, against 0.75 for a pure doublet), which makes B2GP-PLYP-D3(BJ) less sure.", "In ωB97M-V, Co(OAc)3⁻ at the neutral's structure is a mixture of spins (⟨S²⟩ is 0.91, against 0.75 for a pure doublet), and no energy is corrected for that.", "The lowest state of Co(OAc)3 at the anion's structure differs from the anion's by more than one electron's orbital, so a spectrum's first strong band may be another's."]}, "run_times": ["ωB97X-D3(BJ) relaxations of a neutral species, with its vibrations, and its single points in four functionals and with spin–orbit coupling, and its ions at that structure, its Hartree–Fock orbitals and its dipole in small fields, in PySCF (22 atoms): 3,168 s on 16 vCPUs (Intel Xeon).", "search over the ions' shapes, conformers and spins, with the learned potential OrbMol-v2, 3 runs (7 to 22 atoms): 53 to 319 s each on 4 vCPUs (AMD EPYC).", "ωB97X-D3(BJ) relaxations of a cation, with its vibrations, and its single points in four functionals and with spin–orbit coupling, in PySCF (22 atoms): 4,751 s on 16 vCPUs (AMD EPYC).", "ωB97X-D3(BJ) relaxations of an anion, with its vibrations, and its single points in four functionals and with spin–orbit coupling, in PySCF (22 atoms): 4,138 s on 16 vCPUs (AMD EPYC).", "ωB97X-D3(BJ) relaxations of a neutral species, with its vibrations, and its single points in four functionals and with spin–orbit coupling, and its ions at that structure, its Hartree–Fock orbitals and its dipole in small fields, in PySCF (15 atoms): 3,145 s on 8 vCPUs (AMD EPYC).", "ωB97X-D3(BJ) relaxations of a cation, with its vibrations, and its single points in four functionals and with spin–orbit coupling, in PySCF (15 atoms): 3,478 s on 8 vCPUs (AMD EPYC).", "ωB97X-D3(BJ) relaxations of an anion, with its vibrations, and its single points in four functionals and with spin–orbit coupling, in PySCF (15 atoms): 4,552 s on 8 vCPUs (AMD EPYC).", "ωB97X-D3(BJ) relaxations of a neutral species, with its vibrations, and its single points in four functionals and with spin–orbit coupling, and its ions at that structure, its Hartree–Fock orbitals and its dipole in small fields, in PySCF (7 atoms): 346 s on 4 vCPUs (AMD EPYC).", "ωB97X-D3(BJ) relaxations of a cation, with its vibrations, and its single points in four functionals and with spin–orbit coupling, in PySCF (7 atoms): 206 s on 4 vCPUs (AMD EPYC).", "ωB97X-D3(BJ) relaxations of an anion, with its vibrations, and its single points in four functionals and with spin–orbit coupling, in PySCF (7 atoms): 265 s on 4 vCPUs (AMD EPYC)."]}